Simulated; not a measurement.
{"formula": "Hf2Zn3Ga", "space_group": "Pmm2", "property": "plasma frequency and Fermi velocity", "method": {"name": "r²SCAN", "program": "The DFT code and BoltzTraP2 26.3.1", "known_error": "In our tests on 28 metals, its plasma frequencies missed the measured ones by 13% in the median and were mostly too high, most of all in the magnets Fe and FeSn, at 1.7 and 2.6 times the measured."}, "notes": ["BoltzTraP2 interpolated the bands from 336 irreducible k-points. The sums over the Fermi surface are at 300 K, without spin–orbit coupling. The plasma frequency is Drude's, unscreened. All electrons are taken to have one mean free path λ, which isn't calculated. Correlations that make electrons heavier are left out."], "structure": {"cell": {"a": 3.154, "b": 4.264, "c": 7.374}, "sites": [["Hf", "1a", 0, 0, 0], ["Hf", "1b", 0, 0.5, 0.4982], ["Zn", "1c", 0.5, 0, 0.3363], ["Zn", "1c", 0.5, 0, 0.6676], ["Zn", "1d", 0.5, 0.5, 0.8287], ["Ga", "1d", 0.5, 0.5, 0.1645]], "relaxed_in": "r²SCAN", "starting_structure": "a calculated one from the Alexandria database"}, "values": {"plasma_frequency_eV": 3.95, "rms_fermi_velocity_1e5_m_per_s": 5.02, "resistivity_times_mean_free_path_1e-16_ohm_m2": 16.3, "lowest_plasma_frequency_eV": 3.43, "highest_plasma_frequency_eV": 4.76, "resistivity_times_mean_free_path_along_best_axis_1e-16_ohm_m2": 11.7, "resistivity_times_mean_free_path_along_worst_axis_1e-16_ohm_m2": 20.9}, "ground_state": {"method": "r²SCAN", "program": "dft", "energy_above_hull_meV_per_atom": 6, "magnetic_order": "none"}, "notes_on_the_results": {"notes": ["The plasma frequency is 4.76 eV along a, 3.51 along b and 3.43 along c, with a root mean square of 3.95. On their own k-mesh, these sums have 0.39 states per eV and atom at the Fermi level.", "The resistivity times λ is 11.7 × 10⁻¹⁶ Ω m² along a, 19.7 along b and 20.9 along c, with a harmonic mean of 16.3.", "The remaining notes are on the crystal's structure and ground state.", "The crystal lies 6 meV per atom above another structure of this formula, one from Alexandria in space group Fmmm."]}, "run_times": {"this_property": ["r²SCAN single point with band energies, 2 runs (6 atoms, 432 k-points): 19 s (bands at 138 k-points) and 35 s (bands at 320 k-points) on 4 vCPUs (AMD EPYC).", "r²SCAN single point with band energies (6 atoms, 432 k-points, bands at 336 k-points): 11 s on 16 vCPUs (AMD EPYC).", "BoltzTraP2, band interpolation and Boltzmann transport, 2 runs (6 atoms, 5 bands): 7 s (138 irreducible k-points) and 8 s (336 irreducible k-points) on 4 vCPUs (AMD EPYC).", "Together these used 7.5 vCPU-minutes."]}}